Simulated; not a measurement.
{"formula": "CuFeBr3Cl", "space_group": "P1", "property": "orbital make-up of the electronic states", "method": {"name": "r²SCAN+U+rVV10 (U = 2.5 eV on Fe), with Löwdin's projections of the states", "program": "our DFT code", "known_error": "In our tests on eleven compounds of Cr to Ni, VASP's U, which acts on other orbitals than our DFT code's, gave the d states 1 to 9 points more of the valence edge, in one made the lowest empty state another band's, and moved the d states' centre up by up to 0.4 eV and the anion's p down by up to 0.6 in the five where those were compared, while another choice of orbitals often changes a share by 10 to 60% of itself."}, "notes": ["Our DFT code projects the states on free atoms' orbitals, made orthogonal by Löwdin's method, and our own script averages over energy, so counts and shares are approximate.", "A shell's centre is the mean energy of the middle 80% of its filled states, over all its element's atoms, and its marks are the means around their 10% and 90% points. Its count includes its share of the bonds, so a formally empty shell has one too.", "Energies are from the valence-band top, and states are counted down to −12 eV, or −17 for Br 4p and Cl 3p. A shell may have gaps between its marks, so its centre is a mean and needn't be a level. Weight in a distant band can pull a mark far out, and the centre too.", "The U lowers the filled states of the shell that it acts on and raises the empty ones, so these figures depend on its size.", "The shares of the highest filled and the lowest empty state are means over any states that are degenerate with them. Those within 0.3 eV can differ, since a flatter band nearby can outweigh that state.", "The rest of the states lies in shells that aren't named, such as most elements' outer s, or in no orbital, as between the atoms. Most metals' empty p shells aren't projected on, so their neighbours' counts and shares take in part of that weight.", "These states are calculated without spin–orbit coupling, which would split Br 4p.", "The remaining notes are on the crystal's structure and ground state.", "r²SCAN binds monovalent Cu in halides too weakly against divalent Cu and the metal, by 0.3 to 0.5 eV for each Cu atom in our tests against measurement. So it makes the real CuCl, CuBr and CuI unstable, and halides with less Cu too stable.", "In our tests on five chlorides and bromides, the gap in r²SCAN with a U was up to 1.5 eV too narrow.", "r²SCAN+U+rVV10 can choose the wrong magnetic order, or give one to a crystal that really has none."], "structure": {"cell": {"a": 5.509, "b": 5.518, "c": 6.547, "alpha": 114.95, "beta": 114.5, "gamma": 89.82}, "sites": [["Cu", "1a", 0, 0, 0], ["Fe", "1a", 0.7568, 0.242, 0.4866], ["Br", "1a", 0.1343, 0.121, 0.7422], ["Br", "1a", 0.3862, 0.8614, 0.2419], ["Br", "1a", 0.6228, 0.6105, 0.7414], ["Cl", "1a", 0.8712, 0.3559, 0.2438]], "relaxed_in": "r²SCAN+U+rVV10 (U = 2.5 eV on Fe)", "starting_structure": "a calculated one from the Open Quantum Materials Database"}, "values": {"filled_shells": {"Cu 3d": {"electrons_per_atom": 9.7, "centre_eV": -0.79, "lower_mark_eV": -3.0, "upper_mark_eV": -0.1}, "Fe 3d": {"electrons_per_atom": 6.0, "centre_eV": -6.19, "lower_mark_eV": -7.0, "upper_mark_eV": -2.0}, "Br 4p": {"electrons_per_atom": 5.5, "centre_eV": -2.87, "lower_mark_eV": -4.6, "upper_mark_eV": -1.0}, "Cl 3p": {"electrons_per_atom": 5.5, "centre_eV": -3.55, "lower_mark_eV": -5.2, "upper_mark_eV": -1.6}}, "shares_within_0.3_eV_of_the_valence_band_top_percent": {"Cu 3d": 68, "Br 4p": 22, "Cl 3p": 5, "Fe 3d": 3, "the rest": 2}, "shares_within_0.3_eV_of_the_conduction_band_bottom_percent": {"Fe 3d": 74, "Br 4p": 15, "Cu 3d": 4, "Cl 3p": 3, "the rest": 3}, "shares_of_the_highest_filled_state_percent": {"Cu 3d": 67, "Br 4p": 27, "Cl 3p": 4, "the rest": 1}, "shares_of_the_lowest_empty_state_percent": {"Fe 3d": 72, "Br 4p": 16, "Cu 3d": 5, "Cl 3p": 4, "the rest": 3}}, "ground_state": {"method": "r²SCAN+U+rVV10", "program": "our DFT code", "energy_above_hull_meV_per_atom": 82, "magnetic_order": "antiferromagnetic"}, "run_times": {"this_property": ["Our DFT code, r²SCAN+U+rVV10 single point with density of states (12 atoms, 75 k-points, 600-point k-mesh for the density of states, spin-polarised): 8.1 min on 16 vCPUs (Intel Xeon)."]}}